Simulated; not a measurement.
{"series": "addition to dangling bonds, as the site changes (reaction: C₂H₂(g) → C₂H₂*; crystal: Si; face: (001)-2×1 with rebonded SB steps; cover of the other sites: H)", "what_changes": "the site", "about": "These values are gathered from the members' own records, and the series may have further members that aren't given here. A pair of members is compared in the methods that have both. The methods disagree on it if two put it in opposite orders, each by more than any stated margin, and it's otherwise too close to tell if one is within that margin. Signs are counted likewise. A percentage is null where the mean size is within the margin. Agreement between methods doesn't show that they're right.", "quantities": [{"quantity": "the barrier from the lowest earlier minimum on the surface to the saddle, in eV"}, {"quantity": "the reaction energy, in eV", "methods_and_checks": [{"for": ["at the two atoms of the upper terrace's last dimer (bare Si and bare Si)"], "about": "Plane-wave PAW DFT on slabs in the DFT code, with no zero-point terms. A learned potential proposed the structures, r²SCAN+rVV10 converged them, and any other method is a single point on those. This sort of step missed our check against measurements. Against the measured activation energy of acetylene's sticking on Si(001), with zero-point terms added and the lowest of our mechanisms, r²SCAN+rVV10 was 0.50 eV too low (311% of its size). On the same structures the error was 0.48 eV (302%) in HSE06-D3(BJ), 0.41 eV (255%) in rev-vdW-DF2, 0.01 eV (6%) in RPBE. An apparent activation energy of sticking is only a rough measure of the saddle's energy from the gas. RPBE has no dispersion term, so can put a state that dispersion binds, as it does a large adsorbed molecule, far too high. The methods' agreement is therefore also counted without it. A value “on a cluster” is a hybrid's on the slab, corrected to the named method on a cluster that is cut from it, and so isn't independent of that hybrid's."}, {"for": ["at two neighbouring rebonded atoms at a step's foot (bare Si and bare Si)"], "about": "Plane-wave PAW DFT on slabs in the DFT code, with no zero-point terms. A learned potential proposed the structures, r²SCAN+rVV10 converged them, and any other method is a single point on those. This sort of step missed our check against measurements. Against the measured activation energy of acetylene's sticking on Si(001), with zero-point terms added and the lowest of our mechanisms, r²SCAN+rVV10 was 0.50 eV too low (311% of its size). On the same structures the error was 0.48 eV (302%) in HSE06-D3(BJ), 0.41 eV (255%) in rev-vdW-DF2, 0.01 eV (6%) in RPBE. An apparent activation energy of sticking is only a rough measure of the saddle's energy from the gas. RPBE has no dispersion term, so can put a state that dispersion binds, as it does a large adsorbed molecule, far too high. The methods' agreement is therefore also counted without it."}], "members": [{"member": "at the two atoms of the upper terrace's last dimer (bare Si and bare Si)", "note": "Its own record lists a doubt. Its barrier counts from a state that already has one of the new bonds, so its saddle is only the later part's.", "r²SCAN+rVV10": -3.11, "CCSD(T) on a cluster": -2.86, "HSE06-D3(BJ)": -3.17, "rev-vdW-DF2": -2.88, "RPBE": -2.55, "ωB97M-V on a cluster": -3.11}, {"member": "at two neighbouring rebonded atoms at a step's foot (bare Si and bare Si)", "note": "Its own record lists a doubt. Its barrier counts from a state that already has one of the new bonds, so its saddle is only the later part's.", "r²SCAN+rVV10": -3.35, "HSE06-D3(BJ)": -3.41, "rev-vdW-DF2": -3.3, "RPBE": -2.85, "ωB97M-V": -3.53}], "agreement": {"margin": 0.03, "all methods but CCSD(T) on a cluster and RPBE and ωB97M-V on a cluster": {"on_each_member's_sign": {"agree": 2, "disagree": 0}, "on_each_pair's_order": {"agree": 1, "disagree": 0}}, "all methods": {"on_each_member's_sign": {"agree": 2, "disagree": 0}, "on_each_pair's_order": {"agree": 1, "disagree": 0}}, "HSE06-D3(BJ) against r²SCAN+rVV10": {"on_each_member's_sign": {"agree": 2, "disagree": 0}, "on_each_pair's_order": {"agree": 1, "disagree": 0}, "mean_difference": -0.06, "mean_absolute_difference_as_percent_of_the_mean_size": 1.9, "mean_absolute_difference_in_changes_between_members_as_percent_of_their_mean_size": 0.0}, "rev-vdW-DF2 against r²SCAN+rVV10": {"on_each_member's_sign": {"agree": 2, "disagree": 0}, "on_each_pair's_order": {"agree": 1, "disagree": 0}, "mean_difference": 0.14, "mean_absolute_difference_as_percent_of_the_mean_size": 4.3, "mean_absolute_difference_in_changes_between_members_as_percent_of_their_mean_size": 75.0}, "RPBE against r²SCAN+rVV10": {"on_each_member's_sign": {"agree": 2, "disagree": 0}, "on_each_pair's_order": {"agree": 1, "disagree": 0}, "mean_difference": 0.53, "mean_absolute_difference_as_percent_of_the_mean_size": 16.4, "mean_absolute_difference_in_changes_between_members_as_percent_of_their_mean_size": 25.0}}}]}